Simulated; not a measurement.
{"material": "amorphous Al₇₈Sr₂₂ oxide", "family": "silicate glasses and oxynitrides", "design": {"base": "Al", "second": "Sr", "second_percent": 22, "third": null, "third_percent": 0, "fourth": null, "fourth_percent": 0, "nitrogen": 0}, "nominal_atomic_percent": {"Al": 32.64, "O": 58.16, "Sr": 9.21}, "method": "One cell of this glass, which learned potentials quenched from the melt and DFT then relaxed. One cell's values scatter about the glass's. Springs kept the hot anions from pairing. So fast a quench leaves more disorder than a real glass has, and the composition may really crystallise or unmix. VASP then calculated the cells in r²SCAN+rVV10 at one k-point, without spin. A cell counts as relaxed if no force is over 0.15 eV/Å. A learned potential proposes how the ions follow a strain or a field, and directions in which it slides are pinned. That can leave one cell's modulus a fifth too high. The moduli are Voigt's averages, an upper bound. Neighbours are counted within 1.32 times the cation's usual distance to its three nearest anions, and their means are over the cations. The mean bond length averages each kind of bond's median. The formation energy is from the elements' crystals and molecules, whose runs had their own cutoff and k-meshes, with no correction. The electrons' responses are plain r²SCAN's. The spectrum is of independent electrons on a finer mesh, with the empty bands raised by HSE06's shift. Tauc's line is fitted where α is 30,000 to 200,000 per cm, and no gap is given where it ends well below the cells' lowest transitions. The index is at 633 nm, from ε∞ in a finite field, with that spectrum's dispersion.", "check_against_measurements": {"summary": "Against measurements on dense films and bulk glasses of oxides and oxynitrides, this method's mean error, and its root-mean-square error in a change, were: density 1% low and 5% (45 cases); Young's modulus 18% low and 21% (29 cases); index 1% high and 3% (34 cases); dielectric constant κ 3% low and 37% (76 cases); Tauc gap 13% low and 23% (31 cases, and 1 with no value). Over amorphous materials of all sorts, they were 1% high and 2% for 50 bond lengths, and 1% high and 13% for 53 coordination numbers. No formation energy or thermal conductivity was compared.", "properties": {"density": {"bar": "met", "least_change_taken_as_resolved": "12%"}, "Young's modulus": {"bar": "missed, with an error in a change of 21% (23% among films), against a bar of 11% and 64% for predicting no change", "least_change_taken_as_resolved": "26%"}, "refractive index": {"bar": "missed, with an error in a change of 4.1% among films, against a bar of 3.5% and 19% for predicting no change", "least_change_taken_as_resolved": "7%"}, "dielectric constant κ": {"bar": "missed, with an error in a change of 37% (45% among films), against a bar of 15% and 90% for predicting no change", "least_change_taken_as_resolved": "57%"}, "Tauc gap": {"bar": "missed, with an error in a change of 23%, against a bar of 9% and 39% for predicting no change", "least_change_taken_as_resolved": "26%"}, "mean bond length": {"bar": "missed, with an error in a change of 2.7% among films, against a bar of 2% and 22% for predicting no change", "least_change_taken_as_resolved": "4%"}, "mean coordination number": {"bar": "missed, with an error in a change of 13% (15% among films), against a bar of 10% and 69% for predicting no change", "least_change_taken_as_resolved": "17%"}}}, "atoms_in_the_cell": {"Al": 32, "O": 57, "Sr": 9}, "density_g_per_cm3": 3.379, "youngs_modulus_gpa": 104.54, "mean_coordination": 4.878, "mean_bond_length_angstrom": 2.035, "formation_energy_ev_per_atom": -3.248, "bulk_modulus_gpa": 79.27, "shear_modulus_gpa": 40.83, "failures": [], "structure_from_the_learned_potential": {"cubic_cell_side_angstrom": 10.796, "positions_angstrom": {"Al": [[8.625, 2.567, 9.595], [0.769, 9.479, 8.018], [2.174, 7.241, 9.589], [0.311, 6.115, 7.398], [9.429, 5.082, 9.915], [6.138, 4.338, 9.571], [10.339, 3.286, 4.712], [4.28, 2.917, 5.729], [5.169, 5.239, 7.234], [9.12, 8.362, 8.695], [2.121, 1.363, 8.912], [4.738, 0.233, 5.335], [2.01, 1.917, 3.957], [1.854, 0.096, 5.974], [2.945, 0.934, 0.923], [9.808, 8.74, 5.939], [1.876, 4.591, 5.285], [7.305, 10.575, 9.968], [10.757, 6.8, 1.248], [3.994, 5.631, 0.266], [10.014, 0.498, 4.002], [2.564, 6.861, 2.977], [10.415, 6.224, 4.273], [4.774, 5.241, 4.615], [6.058, 1.726, 0.41], [3.98, 9.606, 2.748], [10.662, 3.25, 8.023], [4.828, 2.127, 2.689], [5.584, 7.066, 2.265], [8.208, 7.643, 0.328], [2.668, 4.425, 8.873], [5.313, 1.346, 8.324]], "O": [[7.844, 8.948, 9.991], [6.073, 10.739, 0.415], [8.972, 2.447, 7.85], [9.742, 0.39, 2.324], [8.414, 8.867, 7.126], [3.787, 0.902, 8.969], [9.227, 1.978, 4.673], [0.813, 6.014, 5.665], [10.545, 7.714, 7.633], [3.02, 5.7, 4.263], [1.819, 5.941, 8.323], [2.854, 8.48, 3.538], [5.661, 4.161, 5.86], [6.684, 5.269, 8.12], [3.275, 10.041, 1.184], [3.891, 6.515, 1.825], [9.329, 7.338, 4.976], [6.534, 2.237, 2.093], [6.915, 6.92, 1.172], [6.053, 2.488, 9.505], [10.028, 5.261, 0.819], [2.574, 4.665, 10.64], [1.181, 7.428, 0.201], [5.25, 1.623, 6.552], [4.523, 0.473, 3.462], [4.412, 3.329, 3.91], [6.29, 10.282, 5.175], [1.63, 1.112, 10.572], [3.008, 1.65, 5.386], [9.501, 4.724, 4.126], [0.738, 9.379, 6.175], [8.159, 1.199, 10.506], [10.243, 3.261, 9.859], [2.233, 1.709, 2.303], [5.999, 5.953, 3.576], [1.324, 0.431, 7.671], [9.198, 10.023, 4.857], [3.177, 4.18, 6.354], [10.248, 9.695, 9.153], [4.352, 1.984, 0.958], [3.437, 10.048, 5.957], [1.188, 3.509, 3.97], [9.993, 4.997, 8.128], [8.973, 6.818, 9.729], [4.402, 4.449, 8.619], [5.516, 8.724, 2.786], [0.757, 6.536, 2.875], [0.889, 0.706, 4.565], [1.658, 3.028, 8.5], [9.519, 8.023, 1.418], [2.23, 8.709, 8.621], [7.907, 4.122, 10.165], [4.892, 6.548, 6.096], [5.495, 4.764, 0.35], [3.871, 7.003, 9.954], [0.267, 3.544, 6.291], [6.409, 10.785, 8.477]], "Sr": [[7.566, 4.574, 1.972], [2.817, 7.806, 6.051], [7.31, 10.603, 2.754], [0.157, 9.996, 0.687], [6.813, 8.0, 5.317], [8.08, 4.306, 6.444], [7.977, 0.47, 6.569], [0.879, 3.33, 0.994], [4.431, 9.374, 9.809]]}}, "structure_relaxed_by_dft": {"cubic_cell_side_angstrom": 10.8, "positions_angstrom": {"Al": [[8.764, 2.509, 9.622], [0.782, 9.416, 8.025], [2.249, 7.178, 9.552], [0.334, 6.111, 7.371], [9.458, 5.082, 9.927], [6.229, 4.307, 9.554], [10.356, 3.297, 4.709], [4.24, 2.943, 5.792], [5.316, 5.297, 7.247], [9.077, 8.326, 8.687], [2.112, 1.334, 8.934], [4.684, 0.27, 5.361], [1.949, 1.876, 3.986], [1.825, 0.054, 6.003], [2.808, 0.855, 0.982], [9.8, 8.694, 5.975], [1.858, 4.595, 5.305], [7.321, 10.631, 9.98], [10.794, 6.855, 1.22], [4.049, 5.592, 0.2], [9.928, 0.531, 4.11], [2.594, 6.836, 2.968], [10.431, 6.241, 4.237], [4.799, 5.256, 4.628], [5.774, 1.874, 0.433], [4.0, 9.594, 2.757], [10.714, 3.276, 8.027], [4.754, 2.162, 2.754], [5.595, 7.046, 2.252], [8.209, 7.649, 0.333], [2.759, 4.391, 8.66], [5.301, 1.34, 8.35]], "O": [[7.809, 8.97, 10.036], [6.109, 0.139, 0.41], [9.042, 2.469, 7.86], [9.535, 0.533, 2.451], [8.351, 8.799, 7.127], [3.792, 0.928, 9.052], [9.189, 2.029, 4.808], [0.813, 6.04, 5.628], [10.512, 7.688, 7.595], [3.04, 5.693, 4.293], [1.884, 5.943, 8.226], [2.914, 8.444, 3.545], [5.649, 4.173, 5.876], [6.821, 5.252, 8.132], [3.361, 10.027, 1.177], [3.912, 6.452, 1.798], [9.324, 7.334, 4.944], [6.403, 2.325, 2.075], [6.936, 6.878, 1.172], [6.077, 2.457, 9.544], [10.031, 5.301, 0.833], [2.659, 4.649, 10.467], [1.251, 7.299, 0.148], [5.197, 1.647, 6.603], [4.484, 0.487, 3.463], [4.351, 3.353, 3.967], [6.264, 10.373, 5.177], [1.567, 1.074, 10.572], [3.011, 1.625, 5.379], [9.526, 4.726, 4.093], [0.738, 9.342, 6.179], [8.566, 0.974, 10.334], [10.334, 3.299, 9.881], [1.984, 1.546, 2.335], [6.01, 5.947, 3.569], [1.343, 0.374, 7.703], [9.175, 10.017, 4.94], [3.097, 4.154, 6.452], [10.226, 9.643, 9.088], [4.126, 2.043, 1.061], [3.417, 10.035, 5.961], [1.21, 3.504, 3.979], [10.041, 5.01, 8.155], [8.941, 6.809, 9.731], [4.523, 4.427, 8.56], [5.543, 8.721, 2.757], [0.785, 6.548, 2.852], [0.802, 0.741, 4.678], [1.686, 2.986, 8.465], [9.555, 8.081, 1.367], [2.263, 8.66, 8.6], [7.969, 4.04, 10.186], [4.957, 6.574, 6.101], [5.529, 4.677, 0.324], [3.964, 6.988, 9.917], [0.281, 3.618, 6.285], [6.386, 10.782, 8.498]], "Sr": [[7.612, 4.563, 1.978], [2.837, 7.779, 6.062], [7.2, 10.734, 2.786], [10.516, 10.334, 0.574], [6.844, 8.071, 5.235], [8.153, 4.281, 6.406], [7.978, 0.448, 6.649], [1.023, 3.456, 0.961], [4.458, 9.371, 9.837]]}}, "run_times": ["melt and quench on the learned potential PET-MAD-S 1.6 (with VASP's single points, to correct its pressure), 6 runs (98 atoms): 5,606 to 5,903 s each on 4 vCPUs (AMD EPYC).", "r²SCAN+rVV10 relaxation in VASP, 6 runs (98 atoms): 176 to 926 s each on 16 vCPUs (AMD EPYC, Intel Xeon).", "r²SCAN response to a field in VASP, 4 runs (98 atoms): 698 to 1,545 s each on 16 vCPUs (AMD EPYC, Intel Xeon).", "r²SCAN+rVV10 force constants in VASP, 4 runs (98 atoms): 360 to 786 s each on 16 vCPUs (AMD EPYC, Intel Xeon).", "r²SCAN+rVV10 elastic constants in VASP, 6 runs (98 atoms): 503 to 1,112 s each on 16 vCPUs (AMD EPYC, Intel Xeon).", "HSE06 levels in VASP, 4 runs (98 atoms): 132 to 180 s each on 16 vCPUs (AMD EPYC).", "r²SCAN optical spectrum in VASP, 4 runs (98 atoms): 473 to 652 s each on 16 vCPUs (AMD EPYC, Intel Xeon)."]}